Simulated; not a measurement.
{"formula": "PdIr2O6", "space_group": "P321", "property": "orbital make-up of the electronic states", "method": {"name": "r²SCAN, with Löwdin's projections of the states", "program": "our DFT code", "known_error": "In our tests on 61 crystals, our DFT code and VASP agreed within 0.05 eV on a centre and 1 point on a share nine times in ten, but another choice of orbitals often changes a share by 10 to 60% of itself, and typically moves a centre by 0.1 eV, or by 0.3 for an early metal's d and 0.7 for a metal's p."}, "notes": ["Our DFT code projects the states on free atoms' orbitals, made orthogonal by Löwdin's method, and our own script averages over energy, so counts and shares are approximate.", "A shell's centre is the mean energy of the middle 80% of its filled states, over all its element's atoms, and its marks are the means around their 10% and 90% points. Its count includes its share of the bonds, so a formally empty shell has one too.", "What a shell has below the lowest energy that is counted, as in the 2s bands of N, O and F, is left out, so its count can be short.", "Energies are from the valence-band top, and states are counted down to −12 eV. A shell may have gaps between its marks, so its centre is a mean and needn't be a level. Weight in a distant band can pull a mark far out, and the centre too.", "The shares of the highest filled and the lowest empty state are means over any states that are degenerate with them. Those within 0.3 eV can differ, since a flatter band nearby can outweigh that state.", "The rest of the states lies in shells that aren't named, such as most elements' outer s, or in no orbital, as between the atoms. Most metals' empty p shells aren't projected on, so their neighbours' counts and shares take in part of that weight.", "These states are calculated without spin–orbit coupling, which would split Ir 5d, and could mix or swap the make-up of the band edges.", "The remaining notes are on the crystal's structure and ground state.", "With spin–orbit coupling a gap in r²SCAN is usually too narrow, so it needn't be nearer the real one than the gap without.", "The magnetic orders were compared without spin–orbit coupling, which is strong on Ir, and can change which is lowest.", "r²SCAN can choose the wrong magnetic order, or give one to a crystal that really has none."], "caution": "The crystal's structure or ground state is in some doubt; see the notes after the results.", "structure": {"cell": {"a": 8.733, "c": 4.283}, "sites": [["Pd", "1a", 0, 0, 0], ["Pd", "2d", "1/3", "2/3", 0.4941], ["Ir", "3e", 0.3505, 0, 0], ["Ir", "3f", 0.6845, 0, 0.5], ["O", "6g", 0.1027, 0.2242, 0.2403], ["O", "6g", 0.1099, 0.5761, 0.2458], ["O", "6g", 0.2121, 0.4415, 0.7381]], "relaxed_in": "r²SCAN", "starting_structure": "a calculated one from the Alexandria database"}, "values": {"filled_shells": {"Pd 4d": {"electrons_per_atom": 8.0, "centre_eV": -4.54, "lower_mark_eV": -7.9, "upper_mark_eV": -1.8}, "Ir 5d": {"electrons_per_atom": 6.7, "centre_eV": -3.84, "lower_mark_eV": -8.0, "upper_mark_eV": -0.6}, "O 2p": {"electrons_per_atom": 4.8, "centre_eV": -5.02, "lower_mark_eV": -8.1, "upper_mark_eV": -1.4}}, "shares_within_0.3_eV_of_the_valence_band_top_percent": {"Ir 5d": 47, "O 2p": 46, "Pd 4d": 5, "the rest": 3}, "shares_within_0.3_eV_of_the_conduction_band_bottom_percent": {"Ir 5d": 49, "O 2p": 43, "Pd 4d": 5, "the rest": 3}, "shares_of_the_highest_filled_state_percent": {"Ir 5d": 47, "O 2p": 44, "Pd 4d": 6, "the rest": 3}, "shares_of_the_lowest_empty_state_percent": {"Ir 5d": 48, "O 2p": 44, "Pd 4d": 6, "the rest": 3}}, "ground_state": {"method": "r²SCAN", "program": "our DFT code", "energy_above_hull_meV_per_atom": 65, "magnetic_order": "ferrimagnetic"}, "notes_on_the_results": {"notes": ["The remaining notes are on the crystal's structure and ground state.", "Without a U, the gap in r²SCAN of a compound with moments on an open d shell can be several times too narrow."]}, "run_times": {"this_property": ["Our DFT code, r²SCAN single point with density of states (27 atoms, 112 k-points, 832-point k-mesh for the density of states, spin-polarised): 15 min on 16 vCPUs (Intel Xeon)."]}}